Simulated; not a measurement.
{"material": "amorphous SiO₂/largely crystalline HfO₂ with an oxide layer of 75% La and 25% Rb", "family": "dipole layers between amorphous silica and largely crystalline hafnia", "design": {"dopant": "Rb", "codopant": "La", "share": 75}, "added_cations_1e14_per_cm2": {"La": 5.44, "Rb": 1.81}, "method": "Learned potentials made this structure. NEP89 quenched the two films, and PET-MAD relaxed them, and then, with every mass set to 25 u, melted the middle of the stack at 5000 K, held it at 3200 K for 4.5 ps, cooled it to 1400 K in 9 ps and then to 100 K, and relaxed it. r²SCAN at 500 eV (PAW, Γ point, dipole correction) then relaxed it for up to 12 steps, towards 0.12 eV/Å. Atoms tagged 0 stayed where the potentials put them, and those tagged 2 moved as one body. The undoped stacks' and crystalline oxides' values were calculated beforehand in the DFT code, with the same PAW files. A threshold shift is the vacuum step of a blank, which is the same stack with a layer of HfO₂, less this stack's.", "check_against_measurements": "This method missed its check: for six elements, differences between mean shifts were 0.32 V off, where 0.25 was allowed and predicting no change gives 0.44. That supports a large change's direction, and not its size. The other quantities are unchecked. No measured shift was compared for Rb.", "limits": "There is no silicon channel, gate metal or fixed charge, and the layer was put at the interface by hand. The potentials have no explicit long-range electrostatics. PET-MAD's energies favour large dipoles more than r²SCAN's do, so it probably exaggerates differences between layers. The slab's free faces can set its gap. The melt's height is fixed by an assumed volume for each oxide, which the added thickness mostly repeats.", "note": "This is one small glass. Its step scatters from glass to glass by 0.6 to 1.2 V, depending on the layer, so only the mean of many is a prediction. A state's shares are as the DFT code divides it among the atoms, and another division would give other shares.", "zero_of_the_shifts": "The blank only adds HfO₂ to HfO₂, which should shift nothing, yet its vacuum step lies 0.26 ± 0.05 V from that of the stack with no layer, for an unknown cause. So the zero of these shifts is unsure by about that much, and those from the blank were mostly more negative than the measured ones.", "threshold_shift_of_all_cells_V": {"mean": -1.153, "standard_error": 0.085, "cells": 126, "mean_from_the_stack_with_no_layer": -0.885}, "r2SCAN": {"vacuum_step_hafnia_less_silica_eV": -1.446, "slab_gap_eV": 3.902, "highest_filled_state_shares": {"O": 0.94, "Si": 0.03, "Hf": 0.0, "La": 0.02, "Rb": 0.01}, "lowest_empty_state_shares": {"O": 0.41, "Si": 0.0, "Hf": 0.59, "La": 0.0, "Rb": 0.0}, "threshold_shift_V": 0.301, "largest_force_left_eV_per_angstrom": 0.028, "dopants": {"La": {"effective_coordination_number": 5.14, "oxygen_bond_angstrom": 2.415, "share_of_its_oxygens_on_Si": 0.41, "share_of_its_oxygens_on_Hf": 0.67}, "Rb": {"effective_coordination_number": 7.47, "oxygen_bond_angstrom": 3.092, "share_of_its_oxygens_on_Si": 0.73, "share_of_its_oxygens_on_Hf": 0.33}}, "Si_O_Si_bridges": 43, "oxygens_on_one_Si": 10, "O_O_bonds": 0}, "structure_from_the_learned_potentials": {"cell_angstrom": [10.5, 10.5, 29.0], "elements": "O O O O O O O O O Si O O Si Si O Si Si Si O O O O O O O Si O O O O O Si O O O O O O O O O O Si Si Si O Si O O O Si O O O Si Si O O Si Si Si O Si O Si Si O O Si O Si Si O Hf O O Hf Hf Hf O O Hf Hf O O O O Hf O O O O Hf Hf Hf Hf Hf O O O O Hf Hf O O O Hf O Hf O O O Hf Hf O O Hf O O Hf O Hf O O O Hf Hf O O O O O O Hf O O O O O O O O O O O La O La O O O La O La O La O La Rb O Rb O", "tags": "011011101101010001010010001001110010000111001101111111010001000001001111211122121221111211221111112221122222122211212222221212211111221222121111111111111111111111", "positions_angstrom": [[2.528, 2.356, 7.55], [2.599, 7.506, 10.748], [9.581, 0.749, 9.934], [9.384, 2.866, 5.277], [1.384, 2.279, 12.45], [0.348, 4.519, 11.539], [5.218, 2.549, 15.743], [5.701, 1.542, 7.935], [4.551, 1.827, 10.389], [2.397, 8.411, 9.424], [9.777, 0.232, 5.547], [0.187, 7.097, 11.346], [1.121, 2.605, 8.324], [8.349, 1.483, 10.719], [4.651, 5.591, 5.007], [5.046, 5.304, 8.162], [5.757, 1.38, 6.322], [9.992, 9.762, 9.499], [10.267, 6.33, 7.363], [9.286, 2.522, 11.554], [6.161, 8.542, 7.665], [0.676, 4.146, 8.167], [7.445, 4.765, 15.888], [8.3, 8.687, 5.995], [2.06, 7.514, 8.148], [2.782, 2.344, 5.931], [1.654, 9.238, 12.433], [6.246, 7.569, 5.222], [6.214, 5.723, 7.13], [8.966, 8.796, 10.313], [1.122, 9.474, 9.594], [9.838, 5.751, 11.111], [2.756, 3.814, 5.243], [6.211, 10.37, 5.848], [7.224, 2.286, 9.893], [10.495, 1.789, 7.482], [9.468, 9.701, 8.001], [2.093, 6.323, 5.838], [4.251, 1.66, 5.709], [3.888, 9.066, 9.155], [1.13, 2.402, 9.937], [6.273, 8.695, 10.274], [6.706, 8.83, 6.168], [8.045, 3.649, 5.864], [1.587, 7.681, 12.072], [1.939, 6.647, 13.247], [3.29, 5.213, 5.826], [7.652, 8.394, 12.514], [7.564, 0.252, 11.452], [4.929, 6.647, 9.109], [6.286, 5.523, 15.076], [5.414, 4.009, 9.074], [4.412, 2.13, 13.397], [4.857, 9.958, 14.22], [1.117, 7.121, 6.877], [5.596, 2.922, 14.162], [1.428, 1.684, 5.282], [7.371, 4.934, 5.035], [9.78, 4.975, 8.129], [0.38, 2.866, 11.374], [6.162, 5.963, 5.524], [6.855, 2.518, 5.887], [9.676, 9.382, 6.431], [8.59, 4.231, 7.304], [10.389, 1.69, 5.851], [5.329, 8.248, 9.03], [3.717, 4.89, 7.356], [0.492, 8.458, 6.185], [7.592, 9.166, 11.109], [9.299, 5.41, 9.617], [5.647, 2.367, 9.366], [8.194, 7.046, 13.233], [3.668, 8.942, 23.993], [1.918, 3.544, 20.038], [3.317, 2.196, 19.616], [3.666, 7.513, 19.683], [1.919, 2.542, 23.562], [1.92, 7.79, 23.56], [0.117, 5.768, 18.297], [7.171, 6.501, 23.929], [7.155, 9.782, 20.403], [3.668, 5.126, 22.462], [5.419, 7.79, 23.561], [5.555, 1.318, 18.908], [10.469, 1.101, 16.744], [5.303, 4.057, 18.318], [8.507, 1.589, 18.844], [0.173, 10.377, 22.462], [0.119, 9.797, 20.421], [0.1, 4.672, 20.376], [0.167, 3.692, 23.986], [5.418, 9.257, 22.173], [3.586, 0.568, 18.445], [5.197, 3.114, 20.001], [5.462, 8.306, 20.141], [10.41, 0.478, 18.647], [1.192, 2.128, 15.466], [7.156, 3.964, 20.28], [0.17, 6.503, 23.929], [3.67, 1.252, 23.935], [1.92, 4.006, 22.171], [4.027, 0.908, 15.271], [7.093, 0.084, 18.448], [8.922, 9.261, 22.169], [1.921, 1.279, 21.981], [8.922, 6.532, 21.975], [8.919, 2.54, 23.555], [0.17, 8.944, 23.986], [9.06, 3.221, 19.947], [7.166, 3.69, 23.982], [5.416, 1.278, 21.975], [7.17, 1.251, 23.926], [8.958, 8.184, 19.903], [2.032, 8.604, 20.038], [5.419, 6.529, 21.977], [1.821, 4.511, 18.347], [5.418, 2.54, 23.556], [8.919, 4.009, 22.167], [8.925, 1.281, 21.973], [0.169, 5.126, 22.46], [1.922, 6.528, 21.977], [7.17, 10.374, 22.46], [1.81, 9.948, 18.482], [3.669, 3.693, 23.988], [0.735, 6.201, 16.525], [7.168, 5.126, 22.46], [3.669, 10.375, 22.466], [3.709, 4.515, 20.469], [8.972, 9.538, 18.421], [2.202, 0.74, 14.483], [0.497, 7.362, 19.594], [0.392, 2.153, 19.697], [1.922, 9.254, 22.169], [8.921, 7.793, 23.557], [7.113, 7.157, 20.107], [3.669, 6.501, 23.932], [0.17, 1.251, 23.932], [5.417, 4.007, 22.166], [3.749, 9.991, 20.317], [7.17, 8.942, 23.986], [9.133, 4.243, 18.236], [9.384, 7.22, 14.254], [8.917, 6.913, 18.322], [4.288, 10.142, 16.811], [6.819, 6.694, 14.08], [3.592, 4.402, 16.759], [5.33, 4.564, 14.142], [3.048, 0.714, 12.014], [2.158, 3.852, 15.153], [8.563, 5.861, 12.138], [5.987, 8.805, 18.276], [7.031, 5.624, 18.214], [10.054, 3.119, 14.898], [5.993, 8.818, 15.704], [5.375, 6.282, 16.204], [0.378, 5.337, 14.435], [7.112, 2.55, 13.92], [8.171, 2.415, 15.942], [0.814, 8.887, 15.356], [2.789, 1.832, 16.926], [3.643, 4.775, 11.717], [7.194, 0.184, 16.457]]}, "structure_after_r2SCAN": {"cell_angstrom": [10.5, 10.5, 29.0], "elements": "O O O O O O O O O Si O O Si Si O Si Si Si O O O O O O O Si O O O O O Si O O O O O O O O O O Si Si Si O Si O O O Si O O O Si Si O O Si Si Si O Si O Si Si O O Si O Si Si O Hf O O Hf Hf Hf O O Hf Hf O O O O Hf O O O O Hf Hf Hf Hf Hf O O O O Hf Hf O O O Hf O Hf O O O Hf Hf O O Hf O O Hf O Hf O O O Hf Hf O O O O O O Hf O O O O O O O O O O O La O La O O O La O La O La O La Rb O Rb O", "tags": "011011101101010001010010001001110010000111001101111111010001000001001111211122121221111211221111112221122222122211212222221212211111221222121111111111111111111111", "positions_angstrom": [[2.528, 2.356, 7.55], [2.632, 7.425, 10.712], [9.579, 0.714, 9.938], [9.384, 2.866, 5.277], [1.409, 2.178, 12.436], [0.407, 4.446, 11.533], [5.451, 2.341, 15.682], [5.701, 1.542, 7.935], [4.538, 1.835, 10.37], [2.414, 8.385, 9.432], [9.777, 0.232, 5.547], [0.233, 7.024, 11.352], [1.121, 2.605, 8.324], [8.351, 1.436, 10.743], [4.651, 5.591, 5.007], [5.046, 5.304, 8.162], [5.757, 1.38, 6.322], [10.008, 9.734, 9.497], [10.267, 6.33, 7.363], [9.31, 2.482, 11.544], [6.161, 8.542, 7.665], [0.676, 4.146, 8.167], [7.67, 4.571, 15.8], [8.3, 8.687, 5.995], [2.06, 7.514, 8.148], [2.782, 2.344, 5.931], [1.729, 9.138, 12.41], [6.246, 7.569, 5.222], [6.214, 5.723, 7.13], [9.004, 8.743, 10.305], [1.141, 9.453, 9.603], [9.894, 5.676, 11.112], [2.756, 3.814, 5.243], [6.211, 10.37, 5.848], [7.213, 2.24, 9.931], [10.495, 1.789, 7.482], [9.468, 9.701, 8.001], [2.093, 6.323, 5.838], [4.251, 1.66, 5.709], [3.907, 9.054, 9.182], [1.135, 2.36, 9.923], [6.31, 8.642, 10.29], [6.706, 8.83, 6.168], [8.045, 3.649, 5.864], [1.653, 7.582, 12.054], [2.033, 6.536, 13.21], [3.29, 5.213, 5.826], [7.738, 8.296, 12.517], [7.604, 0.181, 11.477], [4.933, 6.641, 9.107], [6.479, 5.322, 15.03], [5.433, 4.003, 9.061], [4.589, 1.952, 13.356], [4.973, 9.754, 14.159], [1.117, 7.121, 6.877], [5.806, 2.717, 14.095], [1.428, 1.684, 5.282], [7.371, 4.934, 5.035], [9.78, 4.975, 8.129], [0.41, 2.795, 11.37], [6.162, 5.963, 5.524], [6.855, 2.518, 5.887], [9.676, 9.382, 6.431], [8.59, 4.231, 7.304], [10.389, 1.69, 5.851], [5.349, 8.235, 9.042], [3.717, 4.89, 7.356], [0.492, 8.458, 6.185], [7.642, 9.096, 11.124], [9.32, 5.375, 9.626], [5.652, 2.362, 9.364], [8.314, 6.95, 13.222], [3.867, 8.594, 23.946], [2.114, 3.27, 19.986], [3.507, 1.92, 19.58], [3.854, 7.244, 19.616], [2.118, 2.194, 23.516], [2.118, 7.442, 23.514], [0.318, 5.506, 18.259], [7.37, 6.153, 23.882], [7.347, 9.502, 20.353], [3.867, 4.778, 22.415], [5.618, 7.442, 23.514], [5.75, 1.043, 18.874], [10.669, 0.866, 16.716], [5.504, 3.785, 18.265], [8.686, 1.328, 18.788], [0.371, 10.029, 22.415], [0.316, 9.506, 20.372], [0.295, 4.386, 20.327], [0.366, 3.344, 23.939], [5.616, 8.909, 22.126], [3.772, 0.32, 18.394], [5.396, 2.84, 19.938], [5.65, 8.04, 20.069], [10.595, 0.217, 18.601], [1.377, 1.946, 15.458], [7.354, 3.714, 20.239], [0.369, 6.155, 23.882], [3.869, 0.904, 23.888], [2.118, 3.658, 22.124], [4.213, 0.725, 15.21], [7.29, -0.19, 18.397], [9.12, 8.913, 22.122], [2.12, 0.931, 21.934], [9.121, 6.184, 21.928], [9.118, 2.192, 23.509], [0.369, 8.596, 23.94], [9.255, 2.956, 19.878], [7.365, 3.342, 23.935], [5.614, 0.93, 21.928], [7.369, 0.903, 23.879], [9.154, 7.913, 19.858], [2.228, 8.345, 19.971], [5.618, 6.181, 21.93], [2.006, 4.23, 18.294], [5.616, 2.192, 23.509], [9.117, 3.661, 22.121], [9.123, 0.933, 21.926], [0.367, 4.778, 22.414], [2.12, 6.18, 21.931], [7.368, 10.026, 22.413], [2.003, 9.701, 18.427], [3.868, 3.345, 23.942], [0.943, 5.986, 16.504], [7.367, 4.778, 22.414], [3.868, 10.027, 22.42], [3.902, 4.229, 20.419], [9.166, 9.274, 18.382], [2.381, 0.601, 14.416], [0.712, 7.081, 19.555], [0.579, 1.874, 19.667], [2.121, 8.906, 22.122], [9.119, 7.445, 23.51], [7.301, 6.898, 20.055], [3.868, 6.153, 23.886], [0.368, 0.903, 23.886], [5.615, 3.659, 22.12], [3.947, 9.705, 20.264], [7.368, 8.594, 23.939], [9.329, 3.977, 18.174], [9.528, 7.1, 14.215], [9.124, 6.65, 18.288], [4.472, 9.94, 16.745], [6.958, 6.561, 14.087], [3.781, 4.206, 16.714], [5.556, 4.363, 14.07], [3.093, 0.63, 11.98], [2.323, 3.676, 15.112], [8.614, 5.76, 12.124], [6.171, 8.544, 18.204], [7.235, 5.368, 18.156], [10.234, 2.933, 14.908], [6.125, 8.602, 15.637], [5.56, 6.023, 16.188], [0.509, 5.16, 14.412], [7.311, 2.309, 13.844], [8.347, 2.175, 15.9], [1.048, 8.692, 15.312], [2.995, 1.63, 16.877], [3.77, 4.667, 11.694], [7.389, -0.063, 16.415]]}, "run_times": ["melt and quench of 2 cells with the learned potential PET-MAD, 64 runs (162 atoms): 1,971 to 5,144 s each on 4 vCPUs (AMD EPYC, Intel Xeon).", "r²SCAN relaxation, 126 runs (162 atoms): 99 to 1,410 s each on 16 vCPUs (AMD EPYC, Intel Xeon).", "HSE06 single point, 4 runs (162 atoms): 381 to 1,614 s each on 16 vCPUs (AMD EPYC, Intel Xeon)."]}